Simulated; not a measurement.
{"formula": "Sc11Nb3O24", "space_group": "P1", "property": "Bader charges", "method": {"name": "r²SCAN, with Bader's analysis of the density", "program": "our DFT code", "known_error": "In our tests on over 100 crystals, our DFT code's and VASP's mean charges of an element differed by 0.01 e in the median, and by about 0.3 e at most, in perchlorates, where our DFT code's match a calculation with all the electrons."}, "notes": ["Sites are numbered by element in the order of the structure's list, and are given only where an element's atoms differ by 0.05 e or more.", "A Bader charge is not an oxidation state: in a salt it's usually smaller, and in an alloy it also counts how the atoms share the space.", "Our own script averages the atoms' charges, and gives any maximum of the density on a bond between two like atoms of a non-metal or metalloid to those atoms.", "The remaining notes are on the crystal's structure and ground state.", "In a wide-gap oxide of Ti, V, Nb, Ta, Mo or W, the gap in r²SCAN is typically 0 to 15% below the measured edge of absorption, by our tests."], "values": {"mean_charges_e": {"Sc": 2.12, "Nb": 2.88, "O": -1.33}, "charges_of_unlike_sites_e": {"O1": -1.3, "O2": -1.31, "O3": -1.37, "O4": -1.36, "O5": -1.27, "O6": -1.29, "O7": -1.33, "O8": -1.36, "O9": -1.36, "O10": -1.36, "O11": -1.32, "O12": -1.37, "O13": -1.34, "O14": -1.36, "O15": -1.3, "O16": -1.31, "O17": -1.32, "O18": -1.3, "O19": -1.29, "O20": -1.28, "O21": -1.33, "O22": -1.34, "O23": -1.35, "O24": -1.34, "O25": -1.3, "O26": -1.3, "O27": -1.31, "O28": -1.37, "O29": -1.28, "O30": -1.34, "O31": -1.29, "O32": -1.33, "O33": -1.34, "O34": -1.36, "O35": -1.36, "O36": -1.38, "O37": -1.37, "O38": -1.36, "O39": -1.33, "O40": -1.31, "O41": -1.27, "O42": -1.32, "O43": -1.31, "O44": -1.37, "O45": -1.34, "O46": -1.33, "O47": -1.33, "O48": -1.37}, "mean_basin_volumes_Å3": {"Sc": 8.4, "Nb": 9.0, "O": 12.9}}, "structure": {"cell": {"a": 6.071, "b": 6.115, "c": 23.563, "alpha": 92.93, "beta": 92.93, "gamma": 99.26}, "sites": [["Sc", "1a", 0, 0, 0], ["Sc", "1a", 0.0055, 0.8263, 0.1546], ["Sc", "1a", 0.0232, 0.6618, 0.3032], ["Sc", "1a", 0.0427, 0.3941, 0.5692], ["Sc", "1a", 0.0479, 0.1536, 0.8674], ["Sc", "1a", 0.2276, 0.7498, 0.687], ["Sc", "1a", 0.234, 0.5146, 0.9823], ["Sc", "1a", 0.2733, 0.8998, 0.5533], ["Sc", "1a", 0.2733, 0.4138, 0.1175], ["Sc", "1a", 0.3013, 0.6387, 0.8267], ["Sc", "1a", 0.477, 0.0064, 0.9364], ["Sc", "1a", 0.4869, 0.7766, 0.2312], ["Sc", "1a", 0.5118, 0.5088, 0.4986], ["Sc", "1a", 0.5145, 0.1569, 0.8043], ["Sc", "1a", 0.5517, 0.6571, 0.3664], ["Sc", "1a", 0.7315, 0.2608, 0.1857], ["Sc", "1a", 0.7381, 0.0229, 0.4815], ["Sc", "1a", 0.7719, 0.4114, 0.0548], ["Sc", "1a", 0.8048, 0.1451, 0.326], ["Sc", "1a", 0.8108, 0.91, 0.6149], ["Sc", "1a", 0.9805, 0.5099, 0.4354], ["Sc", "1a", 0.9827, 0.2716, 0.7312], ["Nb", "1a", 0.2561, 0.2452, 0.2491], ["Nb", "1a", 0.2724, 0.0849, 0.404], ["Nb", "1a", 0.5113, 0.3189, 0.6517], ["Nb", "1a", 0.5437, 0.8928, 0.0755], ["Nb", "1a", 0.7535, 0.7491, 0.7492], ["Nb", "1a", 0.7675, 0.5817, 0.9041], ["O", "1a", 0.0245, 0.6197, 0.7584], ["O", "1a", 0.0499, 0.5076, 0.8791], ["O", "1a", 0.0536, 0.7042, 0.608], ["O", "1a", 0.0845, 0.3039, 0.0453], ["O", "1a", 0.1282, 0.1694, 0.172], ["O", "1a", 0.1532, 0.1177, 0.3217], ["O", "1a", 0.1628, 0.7614, 0.3865], ["O", "1a", 0.1593, 0.8335, 0.2342], ["O", "1a", 0.1938, 0.6028, 0.5061], ["O", "1a", 0.2252, 0.2024, 0.946], ["O", "1a", 0.2327, 0.407, 0.6796], ["O", "1a", 0.2357, 0.3003, 0.7982], ["O", "1a", 0.2945, 0.865, 0.0103], ["O", "1a", 0.2966, 0.9541, 0.8564], ["O", "1a", 0.3054, 0.7625, 0.1238], ["O", "1a", 0.3386, 0.536, 0.2941], ["O", "1a", 0.3734, 0.4078, 0.4135], ["O", "1a", 0.388, 0.0683, 0.4811], ["O", "1a", 0.4028, 0.0089, 0.6422], ["O", "1a", 0.4027, 0.3687, 0.5769], ["O", "1a", 0.4438, 0.8414, 0.7572], ["O", "1a", 0.4663, 0.6496, 0.9218], ["O", "1a", 0.4731, 0.4564, 0.1962], ["O", "1a", 0.4883, 0.555, 0.0481], ["O", "1a", 0.5304, 0.1952, 0.1043], ["O", "1a", 0.5327, 0.1291, 0.2585], ["O", "1a", 0.5559, 0.0115, 0.3788], ["O", "1a", 0.5919, 0.8156, 0.5481], ["O", "1a", 0.6299, 0.6677, 0.6707], ["O", "1a", 0.6456, 0.3273, 0.7331], ["O", "1a", 0.6525, 0.6142, 0.822], ["O", "1a", 0.6539, 0.2591, 0.8876], ["O", "1a", 0.6823, 0.0989, 0.0081], ["O", "1a", 0.6976, 0.9175, 0.1693], ["O", "1a", 0.7291, 0.71, 0.446], ["O", "1a", 0.7413, 0.8057, 0.296], ["O", "1a", 0.791, 0.3635, 0.505], ["O", "1a", 0.8019, 0.4606, 0.3561], ["O", "1a", 0.8102, 0.2613, 0.632], ["O", "1a", 0.8316, 0.0376, 0.7946], ["O", "1a", 0.852, 0.8461, 0.0719], ["O", "1a", 0.8632, 0.9067, 0.9145], ["O", "1a", 0.8897, 0.568, 0.9808], ["O", "1a", 0.9134, 0.488, 0.1365], ["O", "1a", 0.9455, 0.3479, 0.2563], ["O", "1a", 0.9725, 0.1528, 0.421], ["O", "1a", 0.9734, 0.9499, 0.6994], ["O", "1a", 0.998, 0.0534, 0.5482]], "relaxed_in": "r²SCAN", "starting_structure": "a calculated one from the Materials Project"}, "ground_state": {"method": "r²SCAN", "program": "our DFT code", "energy_above_hull_meV_per_atom": 12, "magnetic_order": "none"}, "run_times": {"this_property": ["Our DFT code, r²SCAN single point with Bader charges (76 atoms, 50 k-points): 2.4 min on 16 vCPUs (AMD EPYC)."]}}